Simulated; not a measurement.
{"property": "how strain changes a hop's barrier", "host": "α-Al2O3", "formula": "Al2O3", "defect": "an interstitial He", "symbol": "He_i", "method": "Plane-wave PAW DFT, in a supercell of 190 sites with one k-point away from Γ, Gaussian smearing of 0.01 eV and no symmetry, at 0 K and without vibrations, dispersion or spin–orbit coupling. The starts are the lowest form and the highest saddle of the lowest path for long-range travel that a search with elastic bands had found in r²SCAN, without strain and with an older build. r²SCAN relaxed the atoms to 0.005 eV/Å without strain, and to 0.01 at each strain of the series. The saddle, to twice those forces, came from a minimum-mode search that tested its curvature and order once but not its ends, and was mostly followed by relaxations across that mode and our own Newton steps along it. HSE06 and PBEsol each moved the atoms again, without strain. Each method has its own lattice and elastic constants, and its cutoff's middle is 570 eV in r²SCAN, 510 eV in HSE06 and 510 eV in PBEsol. Each relaxed cell was searched for lower electronic states. A strained one starts from the unstrained structure and magnetic order, so another form may come lower under strain. Dipoles come from the stress less the perfect supercell's, averaged over the defect's own symmetry.", "known_error": "This kind missed its check against measurements. The main methods missed five measured migration volumes, all small, by 93% of their mean size on average. Only one was in a host with a gap, germanium, where r²SCAN has the right sign but over twice the size. No saddle's anisotropy was checked. A migration volume can depend on the supercell's size, mostly in oxides and Ge. In r²SCAN a larger supercell changed 13 of 77 migration volumes by over 10% and 0.5 Å³, with a median of 19% among those. Ten of them were among the 32 in oxides, and two among the five in Ge.", "definitions": "Strain and stress are positive in tension. The conventional cell's a lies along x and its b in the plane of x and y, and tensors are listed as xx, yy, zz, yz, xz and xy. The elastic dipole is minus the formation energy's slope in the strain, with the atoms' chemical potentials fixed. The relaxation volume is that energy's slope in the pressure, where 1 Å³ is 6.24 meV/GPa. It's the crystal's change of volume at a fixed number of sites. An atom's listed neighbours are only its nearest, and may leave out bonds that are over about a tenth longer. The barrier is the saddle's energy over the lowest form's, which needn't lie beside it, and leaves out the defect's formation. The migration dipole is the saddle's less the mean over the lowest form's orientations, and a positive migration volume means that pressure raises the barrier. Under biaxial strain the crystal is a film on the named plane with a free face, and under uniaxial stress a bar along the named direction with free sides, both by linear elasticity. Slopes are for the printed orientation under each equivalent plane or direction. The series takes at each sign the one that lowers the energy most, as if the defect could turn, and does so for the form and the saddle separately, so it gives the easiest copy of this hop, which needn't be enough for long-range travel. The barrier's slopes hold only while a strain splits the lowest form's orientations by less than kT.", "notes": ["This charge needn't be the stable one at a given Fermi level."], "host_crystal": {"space_group": "R-3c", "a_b_c_Å": {"r²SCAN": [4.759, 4.759, 12.996], "HSE06": [4.753, 4.753, 12.98], "PBEsol": [4.774, 4.774, 13.014]}, "volume_per_atom_Å3": {"r²SCAN": 8.5, "HSE06": 8.46, "PBEsol": 8.56}, "bulk_modulus_GPa": {"r²SCAN": 255, "HSE06": 258, "PBEsol": 242}, "elastic_constants_in_r²SCAN_GPa": {"C11": 499, "C12": 162, "C13": 119, "C14": 22, "C24": -22, "C33": 503, "C44": 150, "C56": 22, "C66": 168}, "band_gap_eV": {"r²SCAN": 7.15, "HSE06": 8.17, "PBEsol": 6.04}, "gap_under_pressure_meV_per_GPa": {"r²SCAN": 49.6, "HSE06": 51.3, "PBEsol": 49.4}}, "lowest_form": {"charge": 0, "net_spin_μB": 0, "structure_in_r²SCAN": {"point_group_within_0.1_Å": "-3", "in_words": "One He lies between the sites, with 2 Al at 1.97 Å and 6 O at 2.03 Å.", "nearest_atoms_Å": ["He 0.00 0.00 0.00", "Al 0.00 0.00 1.97", "Al 0.00 0.00 -1.97", "O 1.69 0.10 1.12", "O -1.69 -0.10 -1.12", "O -0.75 -1.51 1.12", "O -0.93 1.41 1.12", "O 0.93 -1.41 -1.12", "O 0.75 1.51 -1.12"]}, "Bader_charges_and_volumes_in_r²SCAN": "He -0.07 e and 3.8 Å³; the perfect host's Al +2.60 e and 3.1 Å³; the perfect host's O -1.73 e and 12.1 Å³", "elastic_dipole_eV": {"r²SCAN": [4.5, 4.5, 5.5, 0.0, 0.0, 0.0], "HSE06": [4.5, 4.5, 5.5, 0.0, 0.0, 0.0], "PBEsol": [4.1, 4.1, 5.3, 0.0, 0.0, 0.0]}, "relaxation_volume_Å3": {"r²SCAN": 3.0, "HSE06": 3.0, "PBEsol": 3.0}}, "saddle": {"charge": 0, "net_spin_μB": 0, "structure_in_r²SCAN": {"point_group_within_0.1_Å": "2", "in_words": "One He lies between the sites, with 3 O at 1.75 to 1.77 Å and 2 Al at 1.80 Å.", "nearest_atoms_Å": ["He 0.00 0.00 0.00", "O -0.88 1.51 0.00", "O -0.62 -1.66 -0.06", "O 1.75 -0.29 0.06", "Al -1.56 -0.14 -0.88", "Al 0.90 1.28 0.88"]}, "Bader_charges_and_volumes_in_r²SCAN": "He -0.10 e and 3.4 Å³", "elastic_dipole_eV": {"r²SCAN": [10.5, 13.2, 3.9, 0.6, 1.1, -2.4], "HSE06": [10.4, 13.1, 4.0, 0.6, 1.1, -2.3], "PBEsol": [9.9, 12.4, 3.7, 0.6, 1.0, -2.1]}, "relaxation_volume_Å3": {"r²SCAN": 5.7, "HSE06": 5.6, "PBEsol": 5.6}}, "hop": {"largest_moves_between_its_ends": "He by (2.4, 1.4, -2.2) Å", "barrier_eV": {"r²SCAN": 2.34, "HSE06": 2.32, "PBEsol": 2.2}, "migration_dipole_eV": {"r²SCAN": [6.0, 8.7, -1.7, 0.6, 1.1, -2.4], "HSE06": [6.0, 8.7, -1.5, 0.6, 1.1, -2.3], "PBEsol": [5.8, 8.3, -1.5, 0.6, 1.0, -2.1]}, "migration_volume_Å3": {"r²SCAN": 2.6, "HSE06": 2.6, "PBEsol": 2.6}, "slopes_of_the_barrier": {"meV_per_%_of_biaxial_strain": {"(0 0 1)": {"r²SCAN": -155, "HSE06": -154, "PBEsol": -149}}, "meV_per_%_of_strain_under_uniaxial_stress": {"[1 0 0], [1 1 0]": {"r²SCAN": -36, "HSE06": -35, "PBEsol": -35}, "[0 1 0]": {"r²SCAN": -93, "HSE06": -91, "PBEsol": -86}}}, "classical_rates_with_an_assumed_prefactor_of_1e13_per_s": {"at_400_°C": {"log10_of_hops_per_s": {"r²SCAN": -4.5, "HSE06": -4.4, "PBEsol": -3.5}, "factor_at_1_GPa_of_pressure": {"r²SCAN": 0.76, "HSE06": 0.76, "PBEsol": 0.75}, "range_of_the_methods_in_decades": 1.0}, "at_1000_°C": {"log10_of_hops_per_s": {"r²SCAN": 3.7, "HSE06": 3.8, "PBEsol": 4.3}, "factor_at_1_GPa_of_pressure": {"r²SCAN": 0.86, "HSE06": 0.86, "PBEsol": 0.86}, "range_of_the_methods_in_decades": 0.5}}}, "agreement_of_the_methods": "Each of the defect's volumes and slopes has 3 methods. Of the 6 that aren't close to zero, they agree on every sign, and their range is a median 2% of the largest size.", "series_in_r²SCAN": {"hydrostatic_pressure": {"volume_change_%": [-1.5, 0.0, 1.5], "pressure_GPa": [3.96, 0.0, -3.71], "lowest_form": {"change_in_formation_energy_meV": [74, 0, -72], "mean_distance_from_He_to_its_2_nearest_Al_Å": [1.963, 1.974, 1.986]}, "saddle": {"change_in_formation_energy_meV": [136, 0, -134], "mean_distance_from_He_to_its_3_nearest_O_Å": [1.756, 1.765, 1.774]}, "barrier_eV": [2.404, 2.342, 2.279]}, "biaxial_strain_on_(0 0 1)": {"strain_%": [-2.0, -1.0, 0.0, 1.0, 2.0], "stress_GPa": [-12.97, -6.27, 0.0, 5.85, 11.31], "volume_change_per_unit_strain": 1.53, "lowest_form": {"change_in_formation_energy_meV": [133, 65, 0, -62, -120], "mean_distance_from_He_to_its_2_nearest_Al_Å": [2.001, 1.987, 1.974, 1.962, 1.95]}, "saddle": {"change_in_formation_energy_meV": [460, 224, 0, -213, -416], "mean_distance_from_He_to_its_3_nearest_O_Å": [1.736, 1.75, 1.765, 1.78, 1.795]}, "barrier_eV": [2.668, 2.501, 2.342, 2.19, 2.046]}, "uniaxial_stress_along_[1 0 0]_unless_another_is_named": {"strain_%": [-1.0, 0.0, 1.0], "stress_GPa": [-4.31, 0.0, 4.23], "volume_change_per_unit_strain": 0.54, "lowest_form": {"change_in_formation_energy_meV": [23, 0, -21], "mean_distance_from_He_to_its_2_nearest_Al_Å": [1.979, 1.974, 1.97]}, "saddle": {"direction": ["[1 0 0]", null, "[0 1 0]"], "change_in_formation_energy_meV": [55, 0, -115], "mean_distance_from_He_to_its_3_nearest_O_Å": [1.762, 1.765, 1.774]}, "barrier_eV": [2.374, 2.342, 2.248]}}, "run_times": ["r²SCAN relaxation and search for lower states of the perfect supercell, in the DFT code (190 atoms): 118 s on 8 vCPUs (AMD EPYC).", "r²SCAN relaxation and search for lower states, in the DFT code (191 atoms): 700 s on 8 vCPUs (Intel Xeon).", "r²SCAN relaxations and searches for lower states under strain of the perfect supercell, in the DFT code, 4 runs (190 atoms): 194 to 291 s each on 8 vCPUs (AMD EPYC).", "r²SCAN relaxations and searches for lower states under strain, in the DFT code (191 atoms): 956 s on 8 vCPUs (Intel Xeon).", "r²SCAN saddle search and search for lower states, in the DFT code (191 atoms): 559 s on 8 vCPUs (Intel Xeon).", "r²SCAN saddle searches and searches for lower states under strain, in the DFT code (191 atoms): 988 s on 8 vCPUs (Intel Xeon).", "HSE06 relaxation and search for lower states of the perfect supercell, in the DFT code (190 atoms): 35 s on one H200.", "HSE06 relaxation and search for lower states, in the DFT code (191 atoms): 32 s on one H100.", "HSE06 saddle search and search for lower states, in the DFT code (191 atoms): 26 s on one H100.", "PBEsol relaxation and search for lower states of the perfect supercell, in the DFT code (190 atoms): 55 s on 8 vCPUs (AMD EPYC).", "PBEsol relaxation and search for lower states, in the DFT code (191 atoms): 71 s on 8 vCPUs (Intel Xeon).", "PBEsol saddle search and search for lower states, in the DFT code (191 atoms): 74 s on 8 vCPUs (Intel Xeon)."]}